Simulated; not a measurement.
{"formula": "PtCuAu6", "space_group": "P4/mmm", "property": "plasma frequency and Fermi velocity", "method": {"name": "r²SCAN", "program": "The DFT code and BoltzTraP2 26.3.1", "known_error": "In our tests on 28 metals, its plasma frequencies missed the measured ones by 13% in the median and were mostly too high, most of all in the magnets Fe and FeSn, at 1.7 and 2.6 times the measured."}, "notes": ["BoltzTraP2 interpolated the bands from 2448 irreducible k-points. The sums over the Fermi surface are at 300 K, without spin–orbit coupling. The plasma frequency is Drude's, unscreened. All electrons are taken to have one mean free path λ, which isn't calculated. Correlations that make electrons heavier are left out."], "values": {"plasma_frequency_eV": 6.64, "rms_fermi_velocity_1e5_m_per_s": 9.54, "resistivity_times_mean_free_path_1e-16_ohm_m2": 11.6, "lowest_plasma_frequency_eV": 6.46, "highest_plasma_frequency_eV": 6.73, "resistivity_times_mean_free_path_along_best_axis_1e-16_ohm_m2": 11.2, "resistivity_times_mean_free_path_along_worst_axis_1e-16_ohm_m2": 12.5}, "structure": {"cell": {"a": 5.718, "c": 4.05}, "sites": [["Pt", "1a", 0, 0, 0], ["Cu", "1c", 0.5, 0.5, 0], ["Au", "2f", 0, 0.5, 0], ["Au", "4k", 0.2545, 0.2545, 0.5]], "relaxed_in": "r²SCAN", "starting_structure": "a calculated one from the Alexandria database"}, "ground_state": {"method": "r²SCAN", "program": "dft", "energy_above_hull_meV_per_atom": 49, "magnetic_order": "none"}, "notes_on_the_results": {"notes": ["The plasma frequency is 6.73 eV in the ab plane and 6.46 along c, with a root mean square of 6.64. On their own k-mesh, these sums have 0.31 states per eV and atom at the Fermi level.", "The resistivity times λ is 11.2 × 10⁻¹⁶ Ω m² in the ab plane and 12.5 along c, with a harmonic mean of 11.6."]}, "run_times": {"this_property": ["r²SCAN single point with band energies, 2 runs (8 atoms, 320 k-points): 15 s (bands at 69 k-points) and 21 s (bands at 164 k-points) on 4 vCPUs (AMD EPYC).", "r²SCAN single point with band energies, 9 runs (8 atoms, 320 k-points): from 11 s (bands at 385 k-points) to 19 s (bands at 972 k-points) on 16 vCPUs (AMD EPYC), summing to 2.2 min.", "BoltzTraP2, band interpolation and Boltzmann transport, 5 runs (8 atoms, 7 bands): from 12 s (69 irreducible k-points) to 58 s (2,448 irreducible k-points) on 4 vCPUs (AMD EPYC), summing to 2.0 min.", "Together these used 45 vCPU-minutes."]}}